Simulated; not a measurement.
{"material": "Ta₂Se on AlN(10-10)", "family": "contacts to nitride semiconductors", "design": {"semiconductor": "AlN", "face": "(10-10)", "contact": "Ta2Se"}, "name": "Ta₂Se on AlN(10-10)", "semiconductor": "AlN", "semiconductor_face": "(10-10)", "contact": "Ta2Se", "contact_structure": "relaxed from COD 1540056", "contact_space_group": "P4/nmm", "spin": "none, so any magnetic order is left out", "terminating_element": null, "segregated_element": null, "method": "Periodic cells of alternating semiconductor and contact, each with two interfaces and its own orientation of the contact, which takes the strain. The learned potential PET-MAD chose each cell's endings and arrangement. Our DFT code then relaxed all but the semiconductor's middle in r²SCAN (PAW, 480 eV). A barrier joins r²SCAN's Fermi level to the bulk's HSE06 band edges through the electrostatic potential in that middle, with spin–orbit coupling in the valence edge. It and the interface energy are means of the cell's two interfaces. The interface energy is against the bulk semiconductor and the strained contact, whose strain energy is the learned potential's, at the chemical potentials given, which are in the middle of any range that is left free, and against the pure element for any added atoms. That with no reservoir has each cell at the potentials that favour it least, of those that the two crystals allow. A relaxation has settled once its forces are under 0.12 eV/Å and the next step promises under 0.03 eV, or once they are under 0.35 eV/Å and two steps have gained under 0.03 eV.", "check_against_measurements": {"summary": "This method failed its comparison with measurements on such contacts. Against published electron barriers of 13 contacts on GaN and AlN, it was 1.16 eV off (root mean square), though studies of n-type and p-type layers differ by more than that among themselves. Within one study, the difference between two contacts was 1.00 eV off, which is worse than the 0.42 eV of predicting none. AlGaN₂, BN, most compounds and interface energies are unchecked. That comparison came before the search was made to favour stoichiometric faces, and a rerun of most of its cases was still worse than predicting none. The calculated gaps of GaN and AlN are 3.15 and 5.61 eV, against a measured 3.43 (Liu et al., MRS Proceedings) and 6.02 (Physical Review B 82, 075208, 2010). So these values are this method's, and aren't known to be a real contact's.", "properties": {}}, "notes": ["with one cell, the barrier is that of the arrangement found, and another search could give a different one", "every interface is clean and at 0 K; the search lets the outer 3 to 4 Å of each crystal mix, which for a reactive metal can take up most or all of the contact, as that may be only 11 Å thick", "the search is short and can miss the lowest arrangement, and the barriers have no image lowering or band bending", "the k-mesh is shifted to leave out the zone's centre, so states at a band's very edge aren't sampled; a negative barrier means that the Fermi level lies in the band, and its size is rough", "VASP supplied the band edges' small steps from the k-mesh to the true extrema, and the spin–orbit shift", "in choosing the cells, any more or less N than a stoichiometric face has was priced at whichever end of the semiconductor's range of chemical potentials favours it least"], "electron_barrier_eV": 2.65, "hole_barrier_eV": 2.96, "hse06_band_gap_eV": 5.61, "interface_energy_J_per_m2": 2.86, "interface_energy_with_no_reservoir_J_per_m2": 3.34, "values_are": "means over the cells", "cells_without_a_result": 0, "barrier_standard_error_eV": 0.27, "barrier_standard_error_is": "from the 0.27 eV by which such a contact's cells usually scatter", "chemical_potentials_against_the_elements_eV": {"Al": -1.63, "N": -1.63, "Ta": -0.39, "Se": -0.79}, "cells": [{"contact_face": "(001)", "contact_strains_percent": [4.2, -2.4], "area_angstrom2": 46.3, "formula": "Al54N54Se16Ta25", "electron_barrier_eV": 2.65, "hole_barrier_eV": 2.96, "interface_energy_J_per_m2": 2.86, "rough_electron_barriers_at_the_semiconductors_upper_and_lower_faces_from_the_field_in_its_middle_eV": [2.56, 2.74], "k_mesh": [6, 4, 1], "largest_force_eV_per_angstrom": 0.154, "relaxation_settled": true, "thickest_mixed_layer_angstrom": 0.0, "contact_atoms": 41, "contact_atoms_over_3.6_angstrom_from_the_semiconductors": 32, "structure_from_the_learned_potential": {"lattice_angstrom": [[0.0, 4.974, 0.0], [-9.318, 0.0, 0.0], [0.057, -0.548, 42.039]], "species": ["Ta", "Ta", "Se", "Ta", "Se", "Se", "Se", "Ta", "Al", "N", "Al", "N", "N", "Al", "Al", "N", "N", "Al", "N", "Al", "Al", "N", "N", "Al", "Al", "N", "N", "Al", "N", "N", "Al", "Al", "Al", "N", "Al", "N", "Al", "N", "Al", "N", "Al", "N", "Al", "N", "Al", "N", "Al", "N", "Al", "N", "Al", "N", "Al", "N", "Al", "N", "Al", "N", "Al", "N", "Al", "N", "Al", "N", "Al", "N", "Al", "N", "Al", "N", "Al", "N", "Al", "N", "Al", "N", "Al", "N", "Al", "N", "Al", "N", "Al", "N", "Al", "N", "Al", "N", "Al", "N", "Al", "N", "Al", "Al", "N", "N", "Al", "N", "N", "Al", "Al", "Al", "N", "N", "Al", "N", "N", "Al", "N", "Al", "Al", "Al", "N", "N", "Al", "N", "Ta", "Se", "Se", "Se", "Se", "Ta", "Ta", "Ta", "Ta", "Se", "Se", "Se", "Se", "Ta", "Ta", "Ta", "Ta", "Ta", "Ta", "Ta", "Ta", "Ta", "Ta", "Ta", "Ta", "Ta", "Ta", "Ta", "Ta", "Se", "Se", "Se", "Se"], "cartesian_positions_angstrom": [[-8.558, 1.494, -15.585], [-0.727, -1.085, -15.504], [-3.166, 2.791, -14.903], [-3.376, 0.235, -14.059], [-7.969, 3.377, -14.166], [-0.877, 0.681, -13.606], [-5.866, 0.786, -13.636], [-4.396, 2.905, -12.668], [-3.157, 0.062, -11.25], [-3.211, 3.036, -11.136], [-0.049, 4.919, -11.203], [-0.016, 3.119, -11.165], [-6.035, 3.11, -11.276], [-6.177, 4.983, -11.208], [-7.757, 2.526, -10.466], [-7.754, 0.613, -10.453], [-1.604, 0.6, -10.363], [-1.518, 2.498, -10.353], [-4.681, 0.6, -10.246], [-4.705, 2.456, -10.076], [-1.568, 4.973, -8.536], [-1.575, 3.077, -8.541], [-7.726, 3.079, -8.604], [-7.762, 4.982, -8.574], [-4.664, 4.974, -8.441], [-4.663, 3.094, -8.396], [0.005, 0.596, -7.678], [0.014, 2.507, -7.677], [-6.238, 0.601, -7.626], [-3.1, 0.599, -7.613], [-6.251, 2.496, -7.584], [-3.076, 2.491, -7.575], [-6.219, 0.013, -5.815], [-6.22, 3.09, -5.818], [-3.101, 0.011, -5.808], [-3.101, 3.091, -5.812], [0.002, 0.016, -5.848], [0.005, 3.083, -5.868], [-7.765, 2.501, -4.931], [-7.765, 0.602, -4.931], [-4.659, 2.501, -4.931], [-4.659, 0.602, -4.931], [-1.553, 2.501, -4.931], [-1.553, 0.602, -4.931], [-4.659, 0.014, -3.138], [-4.659, 3.089, -3.138], [-1.553, 0.014, -3.138], [-1.553, 3.089, -3.138], [-7.765, 0.014, -3.138], [-7.765, 3.089, -3.138], [-6.212, 2.501, -2.242], [-6.212, 0.602, -2.242], [-3.106, 2.501, -2.242], [-3.106, 0.602, -2.242], [0.0, 2.501, -2.242], [0.0, 0.602, -2.242], [-3.106, 0.014, -0.448], [-3.106, 3.089, -0.448], [0.0, 0.014, -0.448], [0.0, 3.089, -0.448], [-6.212, 0.014, -0.448], [-6.212, 3.089, -0.448], [-4.659, 2.501, 0.448], [-4.659, 0.602, 0.448], [-1.553, 2.501, 0.448], [-1.553, 0.602, 0.448], [-7.765, 2.501, 0.448], [-7.765, 0.602, 0.448], [-1.553, 0.014, 2.242], [-1.553, 3.089, 2.242], [-7.765, 0.014, 2.242], [-7.765, 3.089, 2.242], [-4.659, 0.014, 2.242], [-4.659, 3.089, 2.242], [-3.106, 2.501, 3.138], [-3.106, 0.602, 3.138], [0.0, 2.501, 3.138], [0.0, 0.602, 3.138], [-6.212, 2.501, 3.138], [-6.212, 0.602, 3.138], [0.0, 0.014, 4.931], [0.0, 3.089, 4.931], [-6.212, 0.014, 4.931], [-6.212, 3.089, 4.931], [-3.106, 0.014, 4.931], [-3.106, 3.089, 4.931], [-1.56, 2.498, 5.806], [-1.559, 0.605, 5.818], [-7.758, 2.498, 5.808], [-7.758, 0.604, 5.821], [-4.658, 2.504, 5.839], [-4.661, 0.599, 5.869], [-1.576, 4.984, 7.591], [-7.735, 4.984, 7.594], [-1.574, 3.089, 7.607], [-7.743, 3.086, 7.615], [-4.664, 4.999, 7.68], [-4.658, 3.089, 7.667], [-9.312, 0.602, 8.418], [-0.007, 2.483, 8.419], [-3.096, 2.493, 8.53], [-6.21, 2.492, 8.529], [-3.082, 0.596, 8.571], [-6.242, 0.594, 8.599], [-9.29, 4.958, 10.142], [-0.013, 3.09, 10.205], [-3.09, 3.105, 10.389], [-3.101, 5.009, 10.406], [-6.223, 3.101, 10.402], [-6.228, 5.008, 10.473], [-7.812, 2.438, 11.037], [-1.513, 2.5, 11.182], [-4.651, 0.633, 11.191], [-1.399, 0.594, 11.159], [-4.651, 2.416, 11.134], [-7.92, 0.606, 11.259], [-0.211, 0.562, 12.917], [-8.44, 2.964, 13.338], [-4.403, 2.917, 14.479], [-2.787, 0.514, 13.756], [-6.985, 0.406, 14.686], [-1.724, 3.046, 14.048], [-4.665, 5.316, 15.599], [-8.921, 3.853, 15.652], [-1.268, 0.989, 15.835], [-3.524, 1.665, 17.503], [-1.314, 4.047, 17.636], [-8.363, 1.657, 17.423], [-5.951, 4.047, 17.508], [-1.269, 1.605, 18.81], [-8.252, 4.124, 18.721], [-5.96, 1.584, 18.653], [-3.641, 4.098, 18.706], [-3.643, 1.615, 20.343], [-1.276, 4.118, 20.391], [-8.243, 1.632, 20.317], [-5.93, 4.103, 20.34], [-1.296, 1.635, 21.89], [-8.259, 4.12, 21.869], [-5.926, 1.616, 21.871], [-3.628, 4.118, 21.867], [-3.619, 1.635, 23.475], [-1.286, 4.076, 23.529], [-8.265, 1.596, 23.499], [-5.906, 4.072, 23.465], [-1.246, 1.551, 24.7], [-8.226, 4.066, 24.642], [-5.98, 1.618, 24.752], [-3.609, 4.213, 24.716]]}, "structure_relaxed_in_r2scan": {"lattice_angstrom": [[0.0, 4.974, 0.0], [-9.318, 0.0, 0.0], [0.56, -0.443, 42.175]], "species": ["Ta", "Ta", "Se", "Ta", "Se", "Se", "Se", "Ta", "Al", "N", "Al", "N", "N", "Al", "Al", "N", "N", "Al", "N", "Al", "Al", "N", "N", "Al", "Al", "N", "N", "Al", "N", "N", "Al", "Al", "Al", "N", "Al", "N", "Al", "N", "Al", "N", "Al", "N", "Al", "N", "Al", "N", "Al", "N", "Al", "N", "Al", "N", "Al", "N", "Al", "N", "Al", "N", "Al", "N", "Al", "N", "Al", "N", "Al", "N", "Al", "N", "Al", "N", "Al", "N", "Al", "N", "Al", "N", "Al", "N", "Al", "N", "Al", "N", "Al", "N", "Al", "N", "Al", "N", "Al", "N", "Al", "N", "Al", "Al", "N", "N", "Al", "N", "N", "Al", "Al", "Al", "N", "N", "Al", "N", "N", "Al", "N", "Al", "Al", "Al", "N", "N", "Al", "N", "Ta", "Se", "Se", "Se", "Se", "Ta", "Ta", "Ta", "Ta", "Se", "Se", "Se", "Se", "Ta", "Ta", "Ta", "Ta", "Ta", "Ta", "Ta", "Ta", "Ta", "Ta", "Ta", "Ta", "Ta", "Ta", "Ta", "Ta", "Se", "Se", "Se", "Se"], "cartesian_positions_angstrom": [[-8.308, 1.15, -15.496], [-0.769, -1.476, -15.598], [-3.236, 2.757, -14.898], [-3.445, 0.191, -14.019], [-7.798, 3.451, -14.542], [-0.872, 0.499, -13.691], [-5.931, 0.898, -13.625], [-4.373, 2.912, -12.63], [-3.153, 0.099, -11.276], [-3.208, 3.056, -11.088], [-0.052, 4.92, -11.234], [-0.008, 3.125, -11.153], [-6.041, 3.14, -11.236], [-6.174, 5.005, -11.22], [-7.752, 2.535, -10.473], [-7.761, 0.622, -10.446], [-1.592, 0.608, -10.359], [-1.515, 2.506, -10.361], [-4.684, 0.619, -10.237], [-4.712, 2.468, -10.065], [-1.563, 4.979, -8.554], [-1.569, 3.083, -8.53], [-7.728, 3.085, -8.588], [-7.764, 4.988, -8.594], [-4.664, 4.984, -8.456], [-4.662, 3.105, -8.376], [0.006, 0.6, -7.673], [0.016, 2.51, -7.68], [-6.239, 0.606, -7.622], [-3.096, 0.603, -7.61], [-6.253, 2.502, -7.585], [-3.072, 2.497, -7.581], [-6.221, 0.014, -5.825], [-6.22, 3.093, -5.808], [-3.101, 0.012, -5.818], [-3.1, 3.092, -5.804], [0.003, 0.017, -5.858], [0.005, 3.084, -5.858], [-7.765, 2.501, -4.931], [-7.765, 0.602, -4.931], [-4.659, 2.501, -4.931], [-4.659, 0.602, -4.931], [-1.553, 2.501, -4.931], [-1.553, 0.602, -4.931], [-4.659, 0.014, -3.138], [-4.659, 3.089, -3.138], [-1.553, 0.014, -3.138], [-1.553, 3.089, -3.138], [-7.765, 0.014, -3.138], [-7.765, 3.089, -3.138], [-6.212, 2.501, -2.242], [-6.212, 0.602, -2.242], [-3.106, 2.501, -2.242], [-3.106, 0.602, -2.242], [0.0, 2.501, -2.242], [0.0, 0.602, -2.242], [-3.106, 0.014, -0.448], [-3.106, 3.089, -0.448], [0.0, 0.014, -0.448], [0.0, 3.089, -0.448], [-6.212, 0.014, -0.448], [-6.212, 3.089, -0.448], [-4.659, 2.501, 0.448], [-4.659, 0.602, 0.448], [-1.553, 2.501, 0.448], [-1.553, 0.602, 0.448], [-7.765, 2.501, 0.448], [-7.765, 0.602, 0.448], [-1.553, 0.014, 2.242], [-1.553, 3.089, 2.242], [-7.765, 0.014, 2.242], [-7.765, 3.089, 2.242], [-4.659, 0.014, 2.242], [-4.659, 3.089, 2.242], [-3.106, 2.501, 3.138], [-3.106, 0.602, 3.138], [0.0, 2.501, 3.138], [0.0, 0.602, 3.138], [-6.212, 2.501, 3.138], [-6.212, 0.602, 3.138], [0.0, 0.014, 4.931], [0.0, 3.089, 4.931], [-6.212, 0.014, 4.931], [-6.212, 3.089, 4.931], [-3.106, 0.014, 4.931], [-3.106, 3.089, 4.931], [-1.562, 2.498, 5.818], [-1.562, 0.603, 5.813], [-7.76, 2.497, 5.816], [-7.759, 0.602, 5.811], [-4.653, 2.501, 5.849], [-4.658, 0.596, 5.86], [-1.59, 4.984, 7.597], [-7.742, 4.983, 7.595], [-1.58, 3.089, 7.608], [-7.753, 3.083, 7.61], [-4.654, 4.994, 7.683], [-4.639, 3.084, 7.663], [-9.328, 0.605, 8.399], [-0.02, 2.486, 8.444], [-3.083, 2.494, 8.58], [-6.204, 2.487, 8.512], [-3.085, 0.594, 8.584], [-6.235, 0.592, 8.557], [-9.329, 4.96, 10.127], [-0.024, 3.092, 10.215], [-3.073, 3.102, 10.435], [-3.106, 5.014, 10.458], [-6.209, 3.091, 10.337], [-6.236, 4.995, 10.432], [-7.801, 2.411, 10.989], [-1.483, 2.555, 11.339], [-4.679, 0.628, 11.198], [-1.441, 0.615, 11.193], [-4.66, 2.405, 11.1], [-7.908, 0.592, 11.145], [-0.186, 0.448, 12.84], [-8.058, 3.191, 13.224], [-4.863, 3.052, 14.65], [-2.422, 0.565, 14.506], [-7.184, 0.62, 14.665], [-0.933, 2.974, 14.322], [-4.854, 5.529, 15.738], [-7.31, 3.058, 15.694], [-0.142, 0.536, 15.756], [-3.595, 1.758, 17.579], [-1.388, 4.133, 17.542], [-8.339, 1.766, 17.685], [-5.989, 4.228, 17.645], [-1.333, 1.681, 18.763], [-8.348, 4.254, 18.712], [-5.961, 1.719, 18.679], [-3.669, 4.233, 18.722], [-3.687, 1.72, 20.38], [-1.338, 4.216, 20.395], [-8.32, 1.732, 20.406], [-6.008, 4.216, 20.396], [-1.345, 1.729, 21.89], [-8.332, 4.216, 21.922], [-6.002, 1.712, 21.925], [-3.682, 4.204, 21.899], [-3.67, 1.695, 23.518], [-1.39, 4.164, 23.547], [-8.3, 1.728, 23.618], [-5.973, 4.155, 23.529], [-1.348, 1.655, 24.649], [-8.333, 4.215, 24.651], [-5.971, 1.698, 24.799], [-3.686, 4.219, 24.76]]}}], "notes_on_the_results": {"notes": ["the search could add or remove atoms at the chemical potentials given, as if from a reservoir, and the interface energy includes what that gained; had the two crystals been their only source, with pure elements left over, the same cells would give 3.34 J/m², or less if those elements reacted in turn"]}, "run_times": ["structure search with the learned potential PET-MAD (149 atoms): 606 s on 16 vCPUs (AMD EPYC).", "r²SCAN relaxation in our DFT code (149 atoms): 503 s on 16 vCPUs (AMD EPYC).", "r²SCAN single point in our DFT code (149 atoms): 648 s on 16 vCPUs (AMD EPYC)."]}